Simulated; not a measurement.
{"guest": "Ru", "face": "W(100)", "about": "Ru in place of W, from the face inwards. That bears on whether it gathers at the face of a growing film of W, or is buried in it.", "method": "Plane-wave PAW DFT in VASP 6.6.1, with its usual datasets at 450 eV. rev-vdW-DF2 made the structures, from the proposals of the learned potential PET-MAD. RPBE, BEEF-vdW and r²SCAN+rVV10 are single points on those, with all lengths scaled to each one's own lattice. The face is an ideal one, in a small cell with no other defect, and energies are electronic unless they say otherwise. The slab is W56, 9.4 Å thick with its lowest 16 atoms held, in a cell of 0.81 nm² by 23 Å. Its k-mesh is 3×3 for structures and 4×4 shifted for energies, which are extrapolated from a Gaussian smearing of 0.2 eV, and have a dipole correction. The slab's runs have no spin, and each state was tested for a magnet from one start in rev-vdW-DF2. Against rev-vdW-DF2's, lengths are +0.8% in RPBE, +0.5% in BEEF-vdW, -0.1% in r²SCAN+rVV10. The guest is counted from solid Ru, and the atom that it replaces from solid W.", "search": "One W atom was replaced in each of 4 of its planes. At each site, PET-MAD relaxed 32 starts up to 1.5 Å off the site, and DFT the lowest one or two that stayed within 2.4 Å of it and left the other atoms on theirs. Any structure in which whole planes of the film had slid was set aside, even if lower, since these values are for the unfaulted film. The guest may be lower between the atoms, on top of the face, or where a neighbour has filled the site, none of which is sought here, and nor is any barrier.", "known_errors": ["Our check against measurements, mostly quoted ones, had only lone atoms in pure metals, with no halogen and only two on a lattice site. It added the interstitials' zero-point energies. For the deepest H's energy against the enthalpy of solution in the bulk, in 14 cases (H), rev-vdW-DF2 was off by a mean 0.11 eV (24% of their mean size), and by 21% in the changes between them, which met our mark. The first figure is 42% in RPBE, 52% in BEEF-vdW and 23% in r²SCAN+rVV10. For the face's state against the deepest, beside the enthalpy of segregation, in 15 cases (C, S, Si and H), rev-vdW-DF2 was off by a mean 0.29 eV (23% of their mean size), and by 56% in the changes between them, which missed our mark. The first figure is 25% in RPBE, 25% in BEEF-vdW and 30% in r²SCAN+rVV10. Those on a lattice site were off by 0.70 eV (50%) and 0.75 eV (79%), against measurements that we had marked beforehand as weak.", "In random samples, the differences between a case's states and tops moved by a mean 0.01 eV (1% of their mean size) and at most 0.10 eV, in 174 cases, with two more k-points each way in rev-vdW-DF2. Lone atoms' formation energies then moved by a mean 0.01 eV (1% of their mean size) and at most 0.14 eV, in 171 cases. The Bader charges' grid wasn't tested.", "Our DFT code, a second code with its own datasets, differed on the energies between states and tops by a mean 0.02 eV (1% of their mean size) and at most 0.14 eV, in 122 cases, and in r²SCAN+rVV10 by a mean 0.02 eV (1% of their mean size) and at most 0.15 eV, in 122 cases. It didn't repeat the formation energies.", "On lattice sites, a larger slab moved those differences in rev-vdW-DF2 by a mean 0.11 eV (13% of their mean size) and at most 0.53 eV, in 18 cases, and the formation energies by a mean 0.09 eV (5% of their mean size) and at most 0.59 eV, in 20 cases.", "Between the atoms, a larger slab moved those differences in rev-vdW-DF2 by a mean 0.08 eV (4% of their mean size) and at most 0.37 eV, in 9 cases, and the formation energies by a mean 0.05 eV (4% of their mean size) and at most 0.20 eV, in 9 cases.", "With three times the starts, on the same potential, 1 of 119 states and 1 of 15 tops were new or over 0.05 eV lower."], "sites": [{"site_under_the_outermost_atoms_Å": 0.0, "the_guest_lies": "in the site", "formation_energy_eV": {"rev-vdW-DF2": -0.62, "RPBE": -0.65, "BEEF-vdW": -0.7, "r²SCAN+rVV10": -0.54, "range": "0.16 eV, 25% of their mean size", "signs": "agree"}, "energy_over_that_at_4.6_Å_eV": {"rev-vdW-DF2": -1.18, "RPBE": -1.21, "BEEF-vdW": -1.27, "r²SCAN+rVV10": -1.16, "range": "0.11 eV, 9% of their mean size", "signs": "agree"}, "in_rev-vdW-DF2": {"move_off_the_site_Å": 0.26, "height_over_the_clean_face's_outermost_atoms_Å": -0.13, "nearest_neighbours_Å": {"W": [2.6, 2.62, 2.62, 2.62, 2.95, 3.07, 3.07]}, "bader_charge_e": -0.61, "largest_move_of_a_film_atom_Å": 0.16, "it_and_its_neighbours_Å": "Ru 0.00 0.00 -0.13; W -2.25 0.00 -1.45; W 2.24 0.00 -1.49; W 0.03 2.26 -1.45; W 0.03 -2.26 -1.45; W 0.01 0.00 -3.08; W -2.12 2.21 -0.05; W -2.12 -2.21 -0.05"}}, {"site_under_the_outermost_atoms_Å": 1.5, "the_guest_lies": "in the site", "formation_energy_eV": {"rev-vdW-DF2": 0.59, "RPBE": 0.57, "BEEF-vdW": 0.59, "r²SCAN+rVV10": 0.65, "range": "0.08 eV, 13% of their mean size", "signs": "agree"}, "energy_over_that_at_4.6_Å_eV": {"rev-vdW-DF2": 0.02, "RPBE": 0.01, "BEEF-vdW": 0.01, "r²SCAN+rVV10": 0.03, "range": "0.02 eV, of values near zero", "signs": "too near zero to tell"}, "in_rev-vdW-DF2": {"move_off_the_site_Å": 0.16, "height_over_the_clean_face's_outermost_atoms_Å": -1.41, "nearest_neighbours_Å": {"W": [2.5, 2.68, 2.7, 2.7, 2.74, 2.79, 2.79, 2.93, 3.0, 3.0]}, "bader_charge_e": -0.64, "largest_move_of_a_film_atom_Å": 0.11, "it_and_its_neighbours_Å": "Ru 0.00 0.00 -1.41; W 2.12 0.00 -0.09; W -2.09 0.00 -3.09; W 0.43 2.28 -0.03; W 0.44 -2.28 -0.03; W -2.35 0.00 0.01; W 0.21 2.23 -3.07; W 0.21 -2.23 -3.07; W 2.41 0.00 -3.07; W -2.01 2.23 -1.48; W -2.01 -2.23 -1.48"}}, {"site_under_the_outermost_atoms_Å": 3.1, "the_guest_lies": "in the site", "formation_energy_eV": {"rev-vdW-DF2": 0.77, "RPBE": 0.75, "BEEF-vdW": 0.76, "r²SCAN+rVV10": 0.81, "range": "0.06 eV, 8% of their mean size", "signs": "agree"}, "energy_over_that_at_4.6_Å_eV": {"rev-vdW-DF2": 0.21, "RPBE": 0.18, "BEEF-vdW": 0.19, "r²SCAN+rVV10": 0.19, "range": "0.03 eV, 16% of their mean size", "signs": "agree"}, "in_rev-vdW-DF2": {"move_off_the_site_Å": 0.01, "height_over_the_clean_face's_outermost_atoms_Å": -3.07, "nearest_neighbours_Å": {"W": [2.73, 2.74, 2.75, 2.75, 2.75, 2.76, 2.76, 2.81, 3.04, 3.14, 3.14, 3.14, 3.18, 3.18]}, "bader_charge_e": -0.63, "largest_move_of_a_film_atom_Å": 0.04, "it_and_its_neighbours_Å": "Ru 0.00 0.00 -3.07; W -2.21 0.00 -1.46; W 2.24 0.00 -4.65; W -0.01 2.25 -4.65; W -0.01 -2.25 -4.65; W -2.25 0.00 -4.65; W -0.06 2.25 -1.48; W -0.06 -2.25 -1.48; W 2.30 0.00 -1.46; W 0.22 0.00 -0.04; W 2.21 2.23 -3.08; W 2.21 -2.23 -3.08; W -0.01 0.00 -6.21; W -2.26 2.23 -3.09; W -2.26 -2.23 -3.09"}}, {"site_under_the_outermost_atoms_Å": 4.6, "the_guest_lies": "in the site", "formation_energy_eV": {"rev-vdW-DF2": 0.56, "RPBE": 0.57, "BEEF-vdW": 0.57, "r²SCAN+rVV10": 0.62, "range": "0.06 eV, 10% of their mean size", "signs": "agree"}, "in_rev-vdW-DF2": {"move_off_the_site_Å": 0.02, "height_over_the_clean_face's_outermost_atoms_Å": -4.67, "nearest_neighbours_Å": {"W": [2.75, 2.75, 2.75, 2.75, 2.75, 2.76, 2.76, 2.76, 3.14, 3.14, 3.14, 3.15, 3.16, 3.16]}, "bader_charge_e": -0.66, "largest_move_of_a_film_atom_Å": 0.04, "it_and_its_neighbours_Å": "Ru 0.00 0.00 -4.67; W -2.24 0.00 -6.25; W 0.01 2.25 -6.25; W 2.24 0.00 -3.07; W 0.01 -2.25 -6.25; W 2.26 0.00 -6.25; W 0.03 2.25 -3.08; W 0.03 -2.25 -3.08; W -2.26 0.00 -3.07; W 0.01 0.00 -7.81; W -2.22 2.23 -4.65; W -2.22 -2.23 -4.65; W -0.03 0.00 -1.52; W 2.24 2.23 -4.66; W 2.24 -2.23 -4.66"}}], "run_times": ["rev-vdW-DF2 single points on a crystal at several volumes in VASP, 2 runs (1 to 2 atoms): 370 to 403 s each on 16 vCPUs (AMD EPYC).", "RPBE single points on a crystal at several volumes in VASP, 2 runs (1 to 2 atoms): 21 to 45 s each on 16 vCPUs (AMD EPYC).", "BEEF-vdW single points on a crystal at several volumes in VASP, 2 runs (1 to 2 atoms): 228 to 384 s each on 16 vCPUs (AMD EPYC, Intel Xeon).", "r²SCAN+rVV10 single points on a crystal at several volumes in VASP, 2 runs (1 to 2 atoms): 94 to 132 s each on 16 vCPUs (AMD EPYC).", "a search with the learned potential PET-MAD, 5 runs (56 atoms): 44 to 100 s each on 16 vCPUs (AMD EPYC).", "rev-vdW-DF2 relaxation of a slab in VASP, with the learned potential PET-MAD choosing the steps, 7 runs (56 atoms): 1,185 to 3,355 s each on 16 vCPUs (AMD EPYC, Intel Xeon).", "rev-vdW-DF2 single point on a slab in VASP, with Bader's charges by critic2, 5 runs (56 atoms): 608 to 1,040 s each on 16 vCPUs (AMD EPYC, Intel Xeon).", "RPBE, BEEF-vdW and r²SCAN+rVV10 single points on a slab in VASP, 5 runs (56 atoms): 3,369 to 5,602 s each on 16 vCPUs (AMD EPYC, Intel Xeon).", "rev-vdW-DF2 test for spin in VASP, 5 runs (56 atoms): 2,403 to 12,476 s each on 16 vCPUs (AMD EPYC, Intel Xeon)."]}